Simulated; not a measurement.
{"formula": "Sr2Zn4InSi3", "space_group": "P-4m2", "property": "relaxed structure and formation energy", "method": {"name": "r²SCAN", "program": "dft", "known_error": "On alloys and other crystals with few anions or none in our tests, it missed measured formation enthalpies by 0.05 eV per atom and volumes by 1.5% on average. Its competing phases and elements may have used any of our builds. Put on one zero, their energies agreed within 0.13 meV per atom in nine of ten, but about one magnetic run in fifty ended in another state."}, "notes": ["A learned potential took the relaxation's first steps, and DFT finished it. No distortion of lower symmetry was looked for, except any that an order of spins or orbitals brings, so the crystal may be unstable against one.", "The hull is built from a list of measured and predicted phases of these elements, in the same method. Most of those were relaxed by a learned potential and then loosely by DFT, which in a few left the potential's cell as it was.", "The states at the Fermi level are averaged over about 0.1 eV.", "A label such as Zn1 counts that element's sites, in the structure's order.", "Our list of phases has no other structure of this formula, so none was compared."], "structure": {"cell": {"a": 4.317, "c": 10.791}, "sites": [["Sr", "2g", 0, 0.5, 0.2377], ["Zn", "1a", 0, 0, 0], ["Zn", "1b", 0.5, 0.5, 0], ["Zn", "2g", 0, 0.5, 0.6467], ["In", "1c", 0.5, 0.5, 0.5], ["Si", "1d", 0, 0, 0.5], ["Si", "2g", 0, 0.5, 0.872]], "relaxed_in": "r²SCAN", "before_relaxation": {"source": "a calculated one from the Alexandria database", "space_group": "P-4m2", "cell": {"a": 4.359, "c": 10.832}, "sites": [["Sr", "2g", 0, 0.5, 0.2384], ["Zn", "1a", 0, 0, 0], ["Zn", "1b", 0.5, 0.5, 0], ["Zn", "2g", 0, 0.5, 0.646], ["In", "1c", 0.5, 0.5, 0.5], ["Si", "1d", 0, 0, 0.5], ["Si", "2g", 0, 0.5, 0.8724]]}}, "values": {"formation_energy_eV_per_atom": -0.339, "energy_above_hull_meV_per_atom": 36, "cohesive_energy_eV_per_atom": 2.93, "band_gap_eV": 0.0, "states_at_fermi_level_per_eV_per_atom": 0.22, "unenhanced_sommerfeld_coefficient_mJ_per_K2_per_mol_of_atoms": 0.51, "density_g_per_cm3": 5.25, "volume_Å3_per_atom": 20.11, "magnetic_order": "none", "dimensions_of_bonding": 3, "is_polar": false, "nearest_neighbours_Å": {"Zn–Si": 2.43, "Zn–In": 2.68, "Sr–Si": 3.27}, "neighbours": {"Sr": "6 Si (4 at 3.27 and 2 at 3.56 Å), 8 Zn (4 at 3.30 and 4 at 3.35 Å) and 2 In at 3.56 Å [1 more Si at 3.95 Å]", "Zn1 and Zn2": "4 Si at 2.56 Å, 4 Zn at 3.05 Å and 4 Sr at 3.35 Å", "Zn3": "3 Si (1 at 2.43 and 2 at 2.68 Å), 2 In at 2.68 Å and 4 Sr at 3.30 Å", "In": "4 Zn at 2.68 Å, 4 Si at 3.05 Å and 4 Sr at 3.56 Å [distorted cuboctahedron]", "Si1": "4 Zn at 2.68 Å, 4 In at 3.05 Å and 4 Sr at 3.56 Å [distorted cuboctahedron]", "Si2": "5 Zn (1 at 2.43 and 4 at 2.56 Å) and 4 Sr at 3.27 Å"}, "lowest_mixture_of_other_formulas": [{"formula": "SrZn2Si2", "space_group": "I4/mmm", "share_of_atoms": 0.704, "formation_energy_eV_per_atom": -0.361, "structure_is_by_analogy": true}, {"formula": "SrIn2", "space_group": "P6_3/mmc", "share_of_atoms": 0.15, "formation_energy_eV_per_atom": -0.621, "structure_is_from": "the Materials Project"}, {"formula": "Sr4Zn51", "space_group": "R-3", "share_of_atoms": 0.128, "formation_energy_eV_per_atom": -0.219, "structure_is_from": "the Materials Project"}, {"formula": "Si", "share_of_atoms": 0.019}], "energy_above_that_mixture_meV_per_atom": 36}, "notes_on_the_results": {"notes": ["The formation energy is relative to fcc Sr (ferromagnetic in r²SCAN, unlike the real metal; the moments lower that metal by about 8 meV per Sr atom), hcp Zn, tetragonal In and diamond Si.", "No lower state came from starting with parallel spins."]}, "run_times": {"relaxation_and_ground_state": ["The learned potential PET-MAD, first guess at the structure, which DFT may not use (10 atoms): 9 s on 4 vCPUs (AMD EPYC).", "r²SCAN single point, 5 runs (10 atoms): from 10 s (192 k-points, light settings) to 19 s (432 k-points) on 4 vCPUs (AMD EPYC), summing to 76 s.", "r²SCAN relaxation, 2 runs (10 atoms, 5 steps): 9 s (196 k-points) and 17 s (432 k-points) on 16 vCPUs (AMD EPYC).", "r²SCAN single point with band energies (10 atoms, 256 k-points, bands at 121 k-points): 11 s on 16 vCPUs (AMD EPYC).", "Together these used 16 vCPU-minutes."]}}